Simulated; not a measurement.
{"formula": "La2Cu2Al", "space_group": "Immm", "property": "optical response and colour of a metal", "method": {"name": "r²SCAN", "program": "dft", "known_error": "In our tests on 21 metals, its reflectance near 633 nm missed the measured one by 4 percentage points in the median, but by 19 to 28 in copper, TiN and AuAl₂, and in an earlier test by 38 in VN."}, "notes": ["The spectrum is that of independent particles, without local fields or spin–orbit coupling. The free electrons' damping isn't calculated, but taken as 0.1 eV. The transitions between bands are smeared by 0.1 eV, and their lifetimes, which would smooth peaks and dips, are left out.", "A reflectance is a flat surface's at normal incidence, and the colour is that of its mirror reflection in daylight. They and ε are means over polarisations. The film is free-standing and has that mean ε, and the sunlight is AM1.5G. The sphere is far smaller than the wavelength, and a value for a range is a mean over photon energy.", "r²SCAN puts the filled d bands of Cu too high, so any transitions from them begin too low, in a true metal by some tenths of an eV. r²SCAN misplaces the f levels of La, so the transitions from or to them are unreliable.", "The lowest plasmon is taken as the first energy at which ε₁ rises through zero with an ε₂ under 2, or under 5 if that zero is sharp. The strongest peak of energy loss can lie far higher. Over 8 eV ε₁ often grazes zero, so the plasmon can be many eV wide, and another zero could have counted. Its energy hasn't been tested against measurement."], "caution": "The crystal's structure or ground state is in some doubt; see the notes after the results.", "values": {"unscreened_plasma_energy_of_free_electrons_eV": 3.78, "least_unscreened_plasma_energy_over_polarisations_eV": 3.22, "polarisation_of_plasmon_and_onset": "along b", "lowest_plasmon_eV": 11.92, "interband_onset_eV": null, "reflectance_percent": {"450 nm": 56, "550 nm": 63, "633 nm": 63, "650 nm": 62}, "permittivity_at_633_nm": {"ε1": -8.2, "ε2": 20}, "interband_ε2": {"0.5 eV": 68, "0.75 eV": 52, "1 eV": 39, "1.25 eV": 41, "1.5 eV": 31, "2 eV": 19, "3 eV": 7.2, "5 eV": 7.2}, "plasmonic_quality_−ε1/ε2_at_633_nm": 0.41, "colour_CIELAB": {"L*": 83, "a*": -3, "b*": 6, "C*": 7}, "sunlight_absorbed_by_an_opaque_piece_percent": 36, "daylight_through_a_10_nm_film_percent": 25, "width_of_hyperbolic_range_eV": 0.0, "absorption_of_a_small_sphere_in_water_um2_per_um3": {"400 to 700 nm": 22, "700 to 1350 nm": 4.5}, "mean_interband_ε2_from_800_to_2500_nm": 45}, "structure": {"cell": {"a": 4.33, "b": 5.631, "c": 9.217}, "sites": [["La", "4i", 0, 0, 0.3033], ["Cu", "4g", 0, 0.2539, 0], ["Al", "2b", 0, 0.5, 0.5]], "relaxed_in": "r²SCAN", "starting_structure": "a calculated one from the Alexandria database"}, "ground_state": {"method": "r²SCAN", "program": "dft", "energy_above_hull_meV_per_atom": 9, "magnetic_order": "none"}, "notes_on_the_results": {"notes": ["The free electrons' plasma energy is 3.78 eV (3.7 along a, 4.3 along b and 3.2 along c). The plasmon is given for light polarised along b, where the crystal conducts best. That polarisation's ε₁ first rises through zero at 1.16 eV, but with an ε₂ of 40 that is too damped to count as a plasmon. The lowest zero that is sharp, or has little loss, is the plasmon at 11.92 eV.", "For light polarised along b, the ε₂ of the transitions between bands is already over 1 at 0.3 eV, the lowest energy that is looked at, so no onset is given. A clear window, in which it stays under 1 just above the plasmon, is looked for only where the plasmon lies under 5 eV.", "At 633 nm, by axis, ε is −7.0 + 16i along a, −16 + 23i along b and −1.6 + 21i along c. Depending on the polarisation, it reflects 60% along a, 71% along b and 56% along c, a contrast of 15 points.", "The absorption of a small sphere of it in water has no strong, clear peak between 0.5 and 5 eV, but rises to 69 μm² per μm³ by 5 eV. The sphere's plasmon needs ε₁ near −3.5 and a small ε₂.", "From 0.81 eV to 1.29 eV, ε₁ is negative for one polarisation and positive for another, and that is the widest of several such stretches. But to count as hyperbolic it has to be larger in size than ε₂ in both, and no such range is 0.05 eV wide. Within that stretch it comes nearest at 1.24 eV, where ε is −11 + 39i along a, 2.0 + 45i along b and −4.4 + 42i along c.", "The remaining notes are on the crystal's structure and ground state.", "Learned potentials relaxed some other structures of this formula and put them higher, and DFT didn't calculate them, so one may still be lower."]}, "run_times": {"this_property": ["r²SCAN single point with independent-particle optics (5 atoms, 576 k-points, 57 empty bands): 12 min on 4 vCPUs (AMD EPYC)."]}}